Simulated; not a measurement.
{"material": "amorphous Zn₀.₉Y₀.₁O₀.₆₄N₀.₂₇ on GaN", "family": "amorphous insulators on GaN and silicon carbide", "design": {"channel": "GaN", "host": "Zn", "guest": "Y", "share": 0.1, "nitrogen": 0.3}, "what": "one cell of amorphous Zn₀.₉Y₀.₁O₀.₆₄N₀.₂₇", "formula": "Y7Zn63N19O45", "method": "Quenched from the melt with the learned potential PET-MAD, which also gave the vibrations, and relaxed with its cell in r²SCAN (our DFT code). The gap with vibrations is from one snapshot, so its difference from the gap at rest is noisy. A gap is at Γ. It passes over one filled level for every 20 anions, and up to as many empty ones that are spread over fewer than ten atoms. The optical permittivity is from r²SCAN in VASP.", "check_against_measurements": {"summary": "Barriers for holes were compared with 18 photoemission values from three groups, mostly of simple oxides on GaN. A change of insulator within one group's values was 0.63 eV off, against 1.03 eV for predicting no change, but among the metal oxides alone it was hardly better than predicting no change. Barriers for electrons failed the same check (1.6 eV off, no better than no change), and oxynitrides, the interface's own dipole and the other properties are unchecked.", "properties": {"barrier for holes": {"bar": "missed, with an error in a change of 0.63 eV, where 0.5 was allowed and predicting no change gives 1.03", "least_change_taken_as_resolved": "0.65 eV"}}, "failed": {"barrier for electrons": "an error in a change of 1.63 eV, against a bar of 0.50 and 1.60 for predicting no change"}}, "known_limit": "Against 12 measured cases on GaN and SiC, ten of this method's conduction edges were within about 0.8 eV, as often high as low. MgO's was about 3 eV too low, and that of an oxide of Al and Ti 1.5 eV too high. So a change in the barrier for electrons between insulators was no better than predicting none.", "caveats": ["By our own rule, a cell is partly crystallised if its cations' strongest Bragg peak is over half a perfect crystal's. Glassy ones have 0.15 to 0.4 of it, and some lie between.", "The hybrid's gaps of these glasses can miss those of real films by about 2 eV either way. Silica's is 9.9 eV against a measured 8.9 (Afanas'ev and Stesmans, 2000), and MgO's barriers on GaN are 2.3 eV for holes and 0.1 for electrons, against a measured 1.2 and 2.8 (Supardan and colleagues, 2019)."], "quench_ps": 15.3, "partly_crystallised": false, "density_g_cm3": 5.248, "optical_permittivity_zz": 5.089, "gap_ev": {"r2scan": 1.152, "hse06": 2.109, "dielectric_dependent_pbe0": 2.391, "dielectric_dependent_pbe0_with_vibrations": 2.164}, "cations": {"Y": {"anions_around": 6.0, "median_bond_angstrom": 2.296}, "Zn": {"anions_around": 3.556, "median_bond_angstrom": 1.976}}, "largest_force_left_ev_angstrom": 0.043, "structure_from_learned_potential": {"lattice_angstrom": [[12.194, 0.0, 0.0], [0.0, 12.194, 0.0], [0.0, 0.0, 12.194]], "sites_fractional": [["O", 0.4639, 0.5244, 0.0481], ["Zn", 0.5293, 0.8022, 0.9771], ["O", 0.7953, 0.9259, 0.4998], ["O", 0.7906, 0.5818, 0.109], ["Zn", 0.5669, 0.2665, 0.9251], ["O", 0.7116, 0.1499, 0.5807], ["Zn", 0.0198, 0.4475, 0.2694], ["Zn", 0.2908, 0.7153, 0.1178], ["Zn", 0.5752, 0.42, 0.1038], ["O", 0.9819, 0.7283, 0.2246], ["Zn", 0.875, 0.7104, 0.8742], ["N", 0.3557, 0.6692, 0.2577], ["N", 0.4674, 0.2497, 0.5995], ["N", 0.8671, 0.4394, 0.3401], ["Zn", 0.7678, 0.2004, 0.0274], ["O", 0.3066, 0.0265, 0.9113], ["Zn", 0.3878, 0.6901, 0.8456], ["Zn", 0.4808, 0.4285, 0.3114], ["Zn", 0.6199, 0.2232, 0.205], ["O", 0.9818, 0.7153, 0.9933], ["Y", 0.2721, 0.2019, 0.9442], ["O", 0.5551, 0.451, 0.7398], ["Y", 0.3908, 0.3802, 0.7362], ["Zn", 0.348, 0.2528, 0.2401], ["Zn", 0.694, 0.6773, 0.7638], ["N", 0.5247, 0.96, 0.2068], ["Zn", 0.9493, 0.5466, 0.7613], ["O", 0.6568, 0.7795, 0.6487], ["Zn", 0.373, 0.7573, 0.3897], ["O", 0.3697, 0.7769, 0.9794], ["N", 0.2395, 0.8865, 0.1449], ["O", 0.6435, 0.4119, 0.9522], ["Zn", 0.977, 0.7388, 0.6222], ["Zn", 0.3994, 0.2725, 0.4614], ["O", 0.9192, 0.6785, 0.4728], ["Zn", 0.3993, 0.9326, 0.8266], ["Zn", 0.0002, 0.2387, 0.8656], ["Zn", 0.9264, 0.3601, 0.6482], ["Zn", 0.7814, 0.0893, 0.4554], ["Zn", 0.7943, 0.9249, 0.8818], ["Zn", 0.694, 0.6703, 0.0237], ["Zn", 0.4904, 0.6221, 0.1792], ["O", 0.4941, 0.3118, 0.1896], ["Zn", 0.8944, 0.5172, 0.4676], ["Zn", 0.1942, 0.0445, 0.1749], ["Zn", 0.5437, 0.0579, 0.3368], ["O", 0.3513, 0.5356, 0.8379], ["Zn", 0.7926, 0.8856, 0.657], ["O", 0.7443, 0.336, 0.144], ["O", 0.7646, 0.3529, 0.6733], ["N", 0.3384, 0.381, 0.3535], ["Zn", 0.5771, 0.6299, 0.3907], ["O", 0.5822, 0.6739, 0.8819], ["O", 0.789, 0.8862, 0.2174], ["O", 0.2539, 0.2336, 0.7506], ["Zn", 0.1149, 0.8384, 0.2315], ["O", 0.2579, 0.1812, 0.1318], ["Zn", 0.3159, 0.4948, 0.003], ["Zn", 0.7488, 0.5005, 0.2552], ["Zn", 0.7094, 0.4545, 0.7812], ["Zn", 0.5519, 0.0207, 0.0637], ["Zn", 0.1234, 0.6812, 0.9204], ["N", 0.3088, 0.8881, 0.458], ["Zn", 0.3721, 0.5733, 0.552], ["O", 0.9743, 0.5008, 0.6047], ["O", 0.161, 0.8262, 0.8554], ["O", 0.0463, 0.8597, 0.3817], ["O", 0.418, 0.2895, 0.8885], ["Zn", 0.3847, 0.9091, 0.1878], ["O", 0.0458, 0.2823, 0.255], ["Zn", 0.3738, 0.153, 0.6977], ["O", 0.0271, 0.9735, 0.1703], ["Zn", 0.0176, 0.8818, 0.8296], ["Zn", 0.0944, 0.4768, 0.9811], ["O", 0.4029, 0.1432, 0.3591], ["N", 0.593, 0.527, 0.2722], ["Zn", 0.3027, 0.0279, 0.3917], ["O", 0.1649, 0.0735, 0.3322], ["Y", 0.9113, 0.8499, 0.0884], ["O", 0.6161, 0.162, 0.0432], ["Zn", 0.5004, 0.7426, 0.6373], ["O", 0.9269, 0.1282, 0.3898], ["N", 0.2663, 0.4822, 0.6097], ["N", 0.9839, 0.2305, 0.7118], ["O", 0.7458, 0.0028, 0.7624], ["O", 0.8445, 0.2688, 0.9097], ["O", 0.5387, 0.9762, 0.4854], ["Zn", 0.6265, 0.8359, 0.2303], ["Zn", 0.7663, 0.0379, 0.2273], ["O", 0.1728, 0.257, 0.5088], ["Zn", 0.9894, 0.0814, 0.0517], ["N", 0.6905, 0.1383, 0.3191], ["Zn", 0.1178, 0.2989, 0.1137], ["Zn", 0.04, 0.6559, 0.3565], ["Zn", 0.166, 0.8311, 0.4867], ["O", 0.6705, 0.7626, 0.3713], ["N", 0.9051, 0.8089, 0.743], ["O", 0.46, 0.0244, 0.6958], ["Y", 0.8247, 0.4334, 0.0074], ["O", 0.5447, 0.9516, 0.92], ["N", 0.3842, 0.8041, 0.7276], ["O", 0.7719, 0.8046, 0.9733], ["O", 0.5819, 0.738, 0.1137], ["N", 0.1285, 0.527, 0.3772], ["Zn", 0.248, 0.8957, 0.9792], ["Zn", 0.0986, 0.21, 0.383], ["Y", 0.8615, 0.2609, 0.2747], ["O", 0.9409, 0.968, 0.9435], ["Zn", 0.5586, 0.1125, 0.5666], ["O", 0.8607, 0.1284, 0.1323], ["Y", 0.8519, 0.8094, 0.3742], ["Zn", 0.2026, 0.5268, 0.747], ["Zn", 0.229, 0.7768, 0.7068], ["N", 0.1313, 0.7245, 0.5973], ["N", 0.8055, 0.5711, 0.8267], ["N", 0.9929, 0.4486, 0.1002], ["Zn", 0.1274, 0.2334, 0.6549], ["Zn", 0.0156, 0.0122, 0.3354], ["Zn", 0.1277, 0.5715, 0.5448], ["N", 0.4699, 0.6723, 0.4978], ["Zn", 0.6102, 0.3043, 0.6528], ["N", 0.0837, 0.5459, 0.8373], ["Zn", 0.405, 0.9225, 0.5783], ["Zn", 0.6404, 0.8578, 0.4968], ["Zn", 0.962, 0.6054, 0.1167], ["O", 0.0805, 0.1908, 0.9866], ["Y", 0.7979, 0.179, 0.736], ["Zn", 0.5923, 0.0451, 0.7985], ["O", 0.2045, 0.6104, 0.0397], ["Zn", 0.528, 0.52, 0.8957], ["Zn", 0.2214, 0.4016, 0.4683], ["Zn", 0.2739, 0.5448, 0.3097], ["O", 0.6258, 0.2, 0.7934], ["O", 0.2171, 0.3717, 0.0051]]}, "structure_after_r2scan": {"lattice_angstrom": [[12.272, -0.151, 0.039], [-0.151, 12.389, -0.0], [0.039, -0.0, 11.922]], "sites_fractional": [["O", 0.4605, 0.526, 0.0501], ["Zn", 0.531, 0.8015, 0.9757], ["O", 0.7958, 0.93, 0.4974], ["O", 0.7859, 0.5806, 0.1083], ["Zn", 0.5664, 0.2688, 0.9268], ["O", 0.7072, 0.1522, 0.5799], ["Zn", 0.0182, 0.4485, 0.2648], ["Zn", 0.2909, 0.7151, 0.1179], ["Zn", 0.5701, 0.4258, 0.1079], ["O", 0.9777, 0.7309, 0.228], ["Zn", 0.8759, 0.7128, 0.8703], ["N", 0.3577, 0.6715, 0.259], ["N", 0.4689, 0.2483, 0.5984], ["N", 0.8646, 0.4361, 0.3406], ["Zn", 0.7668, 0.2003, 0.0276], ["O", 0.3074, 0.0256, 0.9156], ["Zn", 0.3865, 0.6883, 0.8462], ["Zn", 0.4775, 0.4294, 0.3145], ["Zn", 0.6217, 0.2247, 0.206], ["O", 0.9822, 0.7164, 0.992], ["Y", 0.2717, 0.1987, 0.9411], ["O", 0.5562, 0.4502, 0.735], ["Y", 0.3918, 0.3791, 0.7322], ["Zn", 0.3515, 0.2505, 0.2378], ["Zn", 0.6967, 0.68, 0.7627], ["N", 0.523, 0.9547, 0.2083], ["Zn", 0.9505, 0.5466, 0.7635], ["O", 0.6599, 0.7837, 0.6502], ["Zn", 0.3736, 0.7596, 0.394], ["O", 0.3706, 0.7781, 0.9799], ["N", 0.2363, 0.8838, 0.1498], ["O", 0.6385, 0.4145, 0.9566], ["Zn", 0.9775, 0.7377, 0.6186], ["Zn", 0.3949, 0.2713, 0.4609], ["O", 0.9152, 0.6746, 0.472], ["Zn", 0.4, 0.9322, 0.8303], ["Zn", 0.9986, 0.2434, 0.8668], ["Zn", 0.93, 0.3583, 0.6451], ["Zn", 0.7803, 0.0911, 0.4547], ["Zn", 0.7966, 0.9262, 0.8822], ["Zn", 0.6939, 0.6706, 0.0246], ["Zn", 0.4906, 0.6242, 0.1806], ["O", 0.498, 0.3102, 0.1917], ["Zn", 0.8906, 0.5139, 0.4706], ["Zn", 0.1954, 0.0407, 0.1761], ["Zn", 0.5438, 0.0568, 0.3354], ["O", 0.3547, 0.5343, 0.8367], ["Zn", 0.7965, 0.8916, 0.6568], ["O", 0.7479, 0.331, 0.1441], ["O", 0.7669, 0.3549, 0.6676], ["N", 0.336, 0.3778, 0.3501], ["Zn", 0.5782, 0.631, 0.3914], ["O", 0.5809, 0.6736, 0.8793], ["O", 0.7903, 0.8879, 0.2173], ["O", 0.255, 0.2304, 0.7488], ["Zn", 0.1098, 0.8423, 0.2388], ["O", 0.2577, 0.1779, 0.1318], ["Zn", 0.3145, 0.4943, 0.0037], ["Zn", 0.7462, 0.4955, 0.2578], ["Zn", 0.7093, 0.4631, 0.7662], ["Zn", 0.5496, 0.0205, 0.0646], ["Zn", 0.1233, 0.6794, 0.9214], ["N", 0.3073, 0.8891, 0.4583], ["Zn", 0.3721, 0.5765, 0.554], ["O", 0.9776, 0.4991, 0.6047], ["O", 0.1618, 0.8245, 0.8561], ["O", 0.039, 0.868, 0.389], ["O", 0.4185, 0.2873, 0.8857], ["Zn", 0.3822, 0.9015, 0.1949], ["O", 0.0477, 0.2857, 0.2535], ["Zn", 0.377, 0.1534, 0.6996], ["O", 0.0277, 0.9744, 0.1719], ["Zn", 0.0216, 0.8801, 0.8283], ["Zn", 0.0939, 0.4742, 0.9867], ["O", 0.4051, 0.1414, 0.3593], ["N", 0.5918, 0.5252, 0.2723], ["Zn", 0.3021, 0.0289, 0.3944], ["O", 0.1647, 0.0742, 0.3362], ["Y", 0.9128, 0.8498, 0.088], ["O", 0.6148, 0.1601, 0.0419], ["Zn", 0.5048, 0.7446, 0.6425], ["O", 0.9279, 0.1326, 0.3916], ["N", 0.2664, 0.4815, 0.6083], ["N", 0.9827, 0.2299, 0.7087], ["O", 0.7481, 0.0068, 0.764], ["O", 0.8444, 0.2719, 0.9085], ["O", 0.5385, 0.9735, 0.4871], ["Zn", 0.6276, 0.838, 0.231], ["Zn", 0.768, 0.0372, 0.2244], ["O", 0.1788, 0.2562, 0.5072], ["Zn", 0.9911, 0.0799, 0.0505], ["N", 0.6912, 0.1352, 0.3169], ["Zn", 0.1278, 0.2899, 0.1161], ["Zn", 0.0328, 0.6472, 0.3539], ["Zn", 0.1632, 0.832, 0.4857], ["O", 0.6714, 0.7627, 0.3723], ["N", 0.9075, 0.813, 0.7388], ["O", 0.459, 0.0267, 0.6991], ["Y", 0.8204, 0.4334, 0.0048], ["O", 0.546, 0.9493, 0.919], ["N", 0.3847, 0.8055, 0.7279], ["O", 0.7737, 0.8031, 0.9712], ["O", 0.5834, 0.7384, 0.1137], ["N", 0.1259, 0.526, 0.3747], ["Zn", 0.2475, 0.8936, 0.9818], ["Zn", 0.101, 0.2108, 0.3808], ["Y", 0.8638, 0.2612, 0.2736], ["O", 0.9442, 0.9654, 0.9426], ["Zn", 0.5549, 0.1124, 0.5624], ["O", 0.8624, 0.1282, 0.1285], ["Y", 0.8524, 0.8088, 0.3759], ["Zn", 0.2037, 0.5241, 0.7483], ["Zn", 0.231, 0.7749, 0.705], ["N", 0.1314, 0.7209, 0.5958], ["N", 0.8048, 0.5736, 0.8239], ["N", 0.9838, 0.4548, 0.1005], ["Zn", 0.1275, 0.2332, 0.6553], ["Zn", 0.0134, 0.0166, 0.3406], ["Zn", 0.1279, 0.5692, 0.5443], ["N", 0.471, 0.6756, 0.4999], ["Zn", 0.6131, 0.3002, 0.6498], ["N", 0.0846, 0.5438, 0.8395], ["Zn", 0.4054, 0.9193, 0.5821], ["Zn", 0.6419, 0.8619, 0.4957], ["Zn", 0.9533, 0.6079, 0.115], ["O", 0.0823, 0.1894, 0.9837], ["Y", 0.7969, 0.1826, 0.7353], ["Zn", 0.5947, 0.047, 0.7989], ["O", 0.2059, 0.6082, 0.0402], ["Zn", 0.5292, 0.5199, 0.8948], ["Zn", 0.2228, 0.4016, 0.4667], ["Zn", 0.2692, 0.5497, 0.3066], ["O", 0.6267, 0.2008, 0.7944], ["O", 0.2169, 0.3702, 0.0056]]}, "run_times": ["r²SCAN and HSE06 on the channel's crystal in our DFT code (4 atoms): 11 s on 16 vCPUs (Intel Xeon).", "melt, quench and vibrations of the glass with PET-MAD, 6 runs (134 atoms): 2,686 to 6,058 s each on 4 vCPUs (AMD EPYC).", "r²SCAN relaxation of the glass in our DFT code, 6 runs (134 atoms): 223 to 582 s each on 16 vCPUs (Intel Xeon).", "levels of the glass in our DFT code, once with HSE06 and twice with dielectric-dependent PBE0, 6 runs (134 atoms): 601 to 1,921 s each on 16 vCPUs (AMD EPYC, Intel Xeon).", "melt and quench of the insulator on the channel with PET-MAD, 10 runs (327 atoms): 1,466 to 2,146 s each on 16 vCPUs (AMD EPYC).", "r²SCAN relaxation of the stack in our DFT code, 10 runs (417 atoms): 477 to 1,390 s each on 16 vCPUs (AMD EPYC, Intel Xeon)."]}